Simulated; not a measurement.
{"formula": "Sr2NpSe4", "space_group": "Pbam", "property": "electric field gradients and quadrupole couplings", "method": {"name": "r²SCAN+rVV10", "program": "dft", "known_error": "In our tests on 74 crystals, none a known magnet or with a U, 83 quadrupole couplings lay typically 10% from the measured ones, but small ones can be far off, and in four salts with nearly degenerate d orbitals Fe's Mössbauer splittings were mostly 1.6 to 3 times too large."}, "notes": ["The gradients are for atoms at rest. Vzz is the tensor's principal value of largest size. A coupling is the size of eQVzz/h, for the isotope's tabulated quadrupole moment Q (Stone, IAEA, INDC(NDS)-0833, 2021). A site's number counts its element's sites in the structure's order.", "Spin–orbit coupling is left out, which can move the gradients at and beside Np. In our tests it moved some heavy elements' by next to nothing, and Bi's in Bi₂Se₃ by over half.", "The gradients are those of the magnetic state, whose order, uneven filling of the orbitals or slight distortion can give a site a gradient or an asymmetry that the structure's symmetry forbids. Where it makes a site's atoms differ, the largest is given. An NQR line leaves out the hyperfine field of that order, which would split it.", "The remaining notes are on the crystal's structure and ground state.", "A partly filled 5f shell has several states in r²SCAN, and a calculation can end in one that is up to 0.1 eV per atom above the lowest, with another gap and another ranking of the magnetic orders.", "The ground state's moments on neptunium are the spins alone, without the orbital moments that spin–orbit coupling brings. The real moments on neptunium, and their order, may be quite different, or they may vanish.", "r²SCAN puts the filled 5f levels of neptunium too high and the empty ones too low, so the real gap may be much wider than r²SCAN's.", "r²SCAN+rVV10 can choose the wrong magnetic order, or give one to a crystal that really has none."], "caution": "Some of these results are doubtful; see the notes after them.", "structure": {"cell": {"a": 7.67, "b": 12.478, "c": 4.361}, "sites": [["Sr", "4g", 0.0882, 0.3168, 0], ["Np", "2b", 0, 0, 0.5], ["Se", "4g", 0.233, 0.0493, 0], ["Se", "4h", 0.1312, 0.7933, 0.5]], "relaxed_in": "r²SCAN+rVV10", "starting_structure": "a calculated one from the Alexandria database"}, "values": {"sites": {"Sr": {"Vzz_1e21_V_per_m2": 3.34, "asymmetry": 0.87, "Vzz_axis": "at 74° to its shortest bond (to Se)", "isotope": "87Sr", "quadrupole_coupling_size_MHz": 24.6, "highest_NQR_line_MHz": 3.84}, "Np": {"Vzz_1e21_V_per_m2": null}, "Se1": {"Vzz_1e21_V_per_m2": -1.66, "asymmetry": 0.19}, "Se2": {"Vzz_1e21_V_per_m2": 0.64, "asymmetry": 0.14}}}, "ground_state": {"method": "r²SCAN+rVV10", "program": "dft", "energy_above_hull_meV_per_atom": 20, "magnetic_order": "antiferromagnetic"}, "notes_on_the_results": {"notes": ["In 10²¹ V/m², Vzz comes out as +16.5 (asymmetry 0.72) at Np. That isn't given as a value, since the f shell may be partly filled, and this calculation can't be relied on for which of its orbitals are filled.", "Where the asymmetry is near 1, Vzz's sign and axis say little."]}, "run_times": {"this_property": ["r²SCAN+rVV10 single point with electric field gradients (14 atoms, 135 k-points, spin-polarised): 4.2 min on 16 vCPUs (Intel Xeon)."]}}